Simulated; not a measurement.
{"formula": "C18H14N4O2", "space_group": "P-1", "property": "refractive index and optical absorption", "method": {"name": "r²SCAN+rVV10 by independent particles, moved to HSE06's gap, without excitons, local fields, phonons or spin–orbit coupling", "program": "dft", "known_error": "In our tests on three crystals of molecules or rare-gas atoms the refractive index was 6 to 9% too high, partly because their relaxed cells are denser than the measured ones."}, "notes": ["Local fields, which are strong in a molecule or a molecular ion, would lower the index most along its bonds, and can halve the birefringence, though they hardly changed a carbonate's.", "The onsets rest on HSE06's gap, which is too narrow in such crystals, and leave out excitons, which lower a real edge and so take back much of that error, or reverse it. In our two tests, that gap lay 0.3 and 0.4 eV above the measured edge of absorption.", "Coordinates of k are in the reciprocal axes of the conventional cell.", "The remaining notes are on the crystal's structure and ground state.", "In a crystal of molecules, the gap in r²SCAN+rVV10 was typically 35 to 45% narrower than by G₀W₀ in our tests."], "structure": {"cell": {"a": 5.165, "b": 6.779, "c": 10.759, "alpha": 96.97, "beta": 103.27, "gamma": 107.8}, "sites": [["C", "2i", 0.0214, 0.1526, 0.4226], ["C", "2i", 0.0571, 0.6817, 0.2342], ["C", "2i", 0.0654, 0.8403, 0.1635], ["C", "2i", 0.2121, 0.551, 0.2141], ["C", "2i", 0.2279, 0.8633, 0.0761], ["C", "2i", 0.2418, 0.9941, 0.5851], ["C", "2i", 0.2455, 0.3891, 0.2918], ["C", "2i", 0.2643, 0.1455, 0.5086], ["C", "2i", 0.3598, 0.5814, 0.1203], ["H", "2i", 0.0491, 0.0532, 0.8226], ["H", "2i", 0.0614, 0.3345, 0.694], ["H", "2i", 0.1538, 0.6661, 0.6868], ["H", "2i", 0.2516, 0.9932, 0.0246], ["H", "2i", 0.4305, 0.988, 0.6514], ["H", "2i", 0.4698, 0.2568, 0.5151], ["H", "2i", 0.4735, 0.4759, 0.1002], ["O", "2i", 0.4595, 0.339, 0.308], ["N", "2i", 0.0297, 0.304, 0.3434], ["N", "2i", 0.3692, 0.7338, 0.0524]], "relaxed_in": "r²SCAN+rVV10", "starting_structure": "a measured one from the Crystallography Open Database"}, "values": {"refractive_index_at_long_wavelengths": 1.88, "electronic_permittivity": 3.54, "refractive_index_at_589_nm": 1.96, "refractive_index_at_589_nm_by_polarisation": {"at 52° from c": 1.62, "at 14° from a": 1.95, "at 41° from c": 2.27}, "birefringence_at_long_wavelengths": 0.534, "birefringence_at_589_nm": 0.653, "abbe_number": 13, "onset_of_direct_absorption_at_1_per_μm_eV": 3.51, "onset_above_band_gap_eV": 0.16, "onset_of_direct_absorption_at_10_per_μm_eV": 3.54, "direct_absorption_at_589_nm_per_μm": 0, "efficiency_of_an_ideal_solar_cell_0.5_μm_thick_by_direct_absorption_percent": 1.2}, "ground_state": {"method": "r²SCAN+rVV10", "program": "dft", "energy_above_hull_meV_per_atom": 203, "magnetic_order": "none"}, "notes_on_the_results": {"notes": ["Every transition is moved up by 0.74 eV, which makes the least direct gap 3.51 eV, as in HSE06. The band gap in HSE06 is 3.35 eV, and without phonons nothing is absorbed between the two.", "The transition across r²SCAN+rVV10's least direct gap, at the zone-boundary point k = (0.5, 0, −0.5), is allowed: its Kane energy 2|p|²/m is 1.10 eV, as a mean over polarisations.", "Some polarisation reaches 1 per μm at 3.51 eV, and at 4.23 eV all of them do, a spread of 0.72 eV. The first polarisation lies at 39° from c and the last at 52° from c, 89° apart.", "Up to 11 eV, the mean ε₂, smoothed by 0.1 eV, has peaks of 3.5 at 3.7 eV, 5.3 at 6.0 eV, 3.8 at 6.7 eV and 1.5 at 8.0 eV.", "The remaining notes are on the crystal's structure and ground state.", "Its volume ends 7% smaller than in the measured structure from which it began. The calculation leaves out thermal and zero-point expansion."]}, "run_times": {"this_property": ["HSE06 single point with band energies (38 atoms, 32 k-points, bands at 4 k-points): 42 s on 16 vCPUs (Intel Xeon).", "r²SCAN+rVV10 single point with independent-particle optics (38 atoms, 60 k-points, 30-point k-mesh for the optics, 146 bands, k·p interpolation between the k-points): 41 s on 16 vCPUs (Intel Xeon).", "r²SCAN+rVV10 single point with independent-particle optics (38 atoms, 60 k-points, 1 k-point for the optics, 52 empty bands): 26 s on 16 vCPUs (Intel Xeon).", "Together these used 29 vCPU-minutes."]}}